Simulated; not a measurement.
{"formula": "Li3VO4·8H2O", "space_group": "P1", "property": "refractive index and optical absorption", "method": {"name": "r²SCAN+rVV10 by independent particles, moved to HSE06's gap, without excitons, local fields, phonons or spin–orbit coupling", "program": "dft", "known_error": "In our tests on 54 crystals with direct gaps over 1.2 eV, it missed the refractive index measured below the gap by 3% on average, while Abbe numbers were about a quarter too high, and absorption near the edge was often only half the measured."}, "notes": ["Local fields would lower the index and the absorption most for light polarised perpendicular to its chains.", "The onsets share the error of HSE06's gap. In our tests on 35 oxides of early transition metals to which it gave over 4 eV, HSE06's gap was always wider than the measured one, mostly an edge of absorption, by 1.0 eV on average.", "Coordinates of k are in the reciprocal axes of the conventional cell.", "The remaining notes are on the crystal's structure and ground state.", "In a chromate or an alkali metal's vanadate, the gap in r²SCAN+rVV10 can be too wide, as four were by 15 to 23% in our tests."], "structure": {"cell": {"a": 5.859, "b": 6.448, "c": 7.229, "alpha": 88.92, "beta": 89.54, "gamma": 88.95}, "sites": [["Li", "1a", 0, 0, 0], ["Li", "1a", 0.0929, 0.6165, 0.4833], ["Li", "1a", 0.5005, 0.1096, 0.7679], ["V", "1a", 0.5861, 0.4913, 0.2692], ["O", "1a", 0.0109, 0.4978, 0.7251], ["O", "1a", 0.0135, 0.911, 0.4967], ["O", "1a", 0.0862, 0.1641, 0.2063], ["O", "1a", 0.0871, 0.7135, 0.0332], ["O", "1a", 0.166, 0.1067, 0.7874], ["O", "1a", 0.4223, 0.5956, 0.4433], ["O", "1a", 0.523, 0.6169, 0.0643], ["O", "1a", 0.523, 0.2338, 0.25], ["O", "1a", 0.5633, 0.9733, 0.5354], ["O", "1a", 0.5668, 0.4042, 0.7547], ["O", "1a", 0.6655, -0.0041, 0.9816], ["O", "1a", 0.8719, 0.5117, 0.3106], ["H", "1a", 0.0373, 0.5794, 0.8374], ["H", "1a", 0.0469, 0.9996, 0.3866], ["H", "1a", 0.1147, 0.0334, 0.6757], ["H", "1a", 0.1188, 0.2533, 0.7661], ["H", "1a", 0.2513, 0.1968, 0.2172], ["H", "1a", 0.2521, 0.6789, 0.0523], ["H", "1a", 0.4992, 0.482, 0.6482], ["H", "1a", 0.4997, 0.8379, 0.5005], ["H", "1a", 0.538, 0.486, 0.8683], ["H", "1a", 0.541, 0.0693, 0.4269], ["H", "1a", 0.6115, 0.0846, 0.086], ["H", "1a", 0.6153, 0.8529, 0.0143], ["H", "1a", 0.8461, 0.9268, 0.5139], ["H", "1a", 0.8467, 0.4645, 0.73], ["H", "1a", 1.0018, 0.2916, 0.2442], ["H", "1a", 1.0032, 0.6399, 0.1337]], "relaxed_in": "r²SCAN+rVV10", "starting_structure": "a calculated one from the Materials Project"}, "values": {"refractive_index_at_long_wavelengths": 1.57, "electronic_permittivity": 2.48, "refractive_index_at_589_nm": 1.59, "birefringence_at_long_wavelengths": 0.008, "birefringence_at_589_nm": 0.008, "abbe_number": 40, "onset_of_direct_absorption_at_1_per_μm_eV": 5.78, "onset_above_band_gap_eV": 0.01, "onset_of_direct_absorption_at_10_per_μm_eV": 5.79, "direct_absorption_at_589_nm_per_μm": 0, "efficiency_of_an_ideal_solar_cell_0.5_μm_thick_by_direct_absorption_percent": 0.0}, "ground_state": {"method": "r²SCAN+rVV10", "program": "dft", "energy_above_hull_meV_per_atom": 0, "magnetic_order": "none"}, "notes_on_the_results": {"notes": ["Every transition is moved up by 1.26 eV, which makes the least direct gap 5.78 eV, as in HSE06. That is also its band gap, to within 0.02 eV.", "The transition across r²SCAN+rVV10's least direct gap, at the zone-boundary point k = (0.5, 0.5, 0), is weak: its Kane energy 2|p|²/m is 0.79 eV, as a mean over polarisations. That is summed over the 2 transitions within about 0.03 eV of the lowest. The first transition at that point whose mean Kane energy is 1 eV or more lies 2.37 eV higher. But absorption is strong just above that gap, so the transition across the least direct gap doesn't describe the edge.", "Up to 13 eV, the mean ε₂, smoothed, has 5 peaks, of which the lowest in energy and the most prominent are 4.1 at 5.9 eV, 1.7 at 7.4 eV, 2.8 at 8.2 eV and 3.1 at 8.9 eV."]}, "run_times": {"this_property": ["HSE06 single point with band energies (32 atoms, 24 k-points, bands at 7 k-points): 34 s on 16 vCPUs (AMD EPYC).", "r²SCAN+rVV10 single point with independent-particle optics, 2 runs (32 atoms, 64 k-points): 23 s (1 k-point for the optics, 55 empty bands) and 3.0 min (77 empty bands) on 16 vCPUs (AMD EPYC).", "Together these used 63 vCPU-minutes."]}}